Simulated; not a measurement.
{"formula": "SrLaGa2", "space_group": "Amm2", "property": "relaxed structure and formation energy", "method": {"name": "r²SCAN", "program": "dft", "known_error": "On alloys and other crystals with few anions or none in our tests, it missed measured formation enthalpies by 0.05 eV per atom and volumes by 1.5% on average. Its competing phases and elements may have used any of our builds. Put on one zero, their energies agreed within 0.13 meV per atom in nine of ten, but about one magnetic run in fifty ended in another state."}, "notes": ["A learned potential took the relaxation's first steps, and DFT finished it. No distortion of lower symmetry was looked for, except any that an order of spins or orbitals brings, so the crystal may be unstable against one.", "The hull is built from a list of measured and predicted phases of these elements, in the same method. Most of those were relaxed by a learned potential and then loosely by DFT, which in a few left the potential's cell as it was.", "The states at the Fermi level are averaged over about 0.1 eV.", "A label such as Ga1 counts that element's sites, in the structure's order."], "caution": "Some of these results are doubtful; see the notes after them.", "values": {"formation_energy_eV_per_atom": -0.565, "energy_above_hull_meV_per_atom": 50, "cohesive_energy_eV_per_atom": 3.42, "band_gap_eV": 0.0, "states_at_fermi_level_per_eV_per_atom": 0.77, "unenhanced_sommerfeld_coefficient_mJ_per_K2_per_mol_of_atoms": 1.81, "density_g_per_cm3": 5.16, "volume_Å3_per_atom": 29.42, "magnetic_order": "none", "dimensions_of_bonding": 3, "is_polar": true, "nearest_neighbours_Å": {"Ga–Ga": 2.65, "La–Ga": 3.26, "Sr–Ga": 3.31}, "neighbours": {"Sr": "7 Ga (4 at 3.31, 2 at 3.37 and 1 at 3.39 Å) and 6 La (2 at 3.91 and 4 at 4.11 Å)", "La": "7 Ga (2 at 3.26, 4 at 3.27 and 1 at 3.55 Å) and 6 Sr (2 at 3.91 and 4 at 4.11 Å)", "Ga1": "2 Ga at 2.65 Å (110° apart), 4 La at 3.27 Å and 3 Sr (2 at 3.37 and 1 at 3.39 Å)", "Ga2": "2 Ga at 2.65 Å (110° apart), 3 La (2 at 3.26 and 1 at 3.55 Å) and 4 Sr at 3.31 Å"}, "lowest_mixture_of_other_formulas": [{"formula": "LaGa2", "space_group": "P6/mmm", "share_of_atoms": 0.75, "formation_energy_eV_per_atom": -0.819, "structure_is_from": "the Materials Project"}, {"formula": "Sr", "share_of_atoms": 0.25}], "energy_above_that_mixture_meV_per_atom": 50}, "structure": {"cell": {"a": 4.351, "b": 4.623, "c": 11.703}, "sites": [["Sr", "2a", 0, 0, 0], ["La", "2b", 0.5, 0, 0.2773], ["Ga", "2a", 0, 0, 0.7101], ["Ga", "2b", 0.5, 0, 0.5803]], "relaxed_in": "r²SCAN", "before_relaxation": {"source": "a calculated one from the Alexandria database", "space_group": "Amm2", "cell": {"a": 4.374, "b": 4.608, "c": 11.747}, "sites": [["Sr", "2a", 0, 0, 0], ["La", "2b", 0.5, 0, 0.2796], ["Ga", "2a", 0, 0, 0.7127], ["Ga", "2b", 0.5, 0, 0.581]]}}, "notes_on_the_results": {"notes": ["The formation energy is relative to fcc Sr (ferromagnetic in r²SCAN, unlike the real metal; the moments lower that metal by about 8 meV per Sr atom), double hcp La and α-Ga.", "Another structure of this formula, one from Alexandria in space group P2_1/m, lies 29 meV per atom below the crystal. That structure has a formation energy of −0.594 eV per atom and 29.7 Å³ per atom, and is listed with 8 atoms in its primitive cell. On its own mesh of k-points, that structure's gap is zero in r²SCAN.", "No lower state came from starting with parallel or opposed spins."]}, "run_times": {"relaxation_and_ground_state": ["The learned potential PET-MAD, first guess at the structure, which DFT may not use (4 atoms): 13 s on 4 vCPUs (Intel Xeon).", "r²SCAN single point, 8 runs: from 11 s (4 atoms, 256 k-points, light settings) to 34 s (8 atoms, 128 k-points, spin-polarised, light settings) on 4 vCPUs (Intel Xeon), summing to 3.2 min.", "r²SCAN relaxation (4 atoms, 320 k-points, 5 steps): 27 s on 4 vCPUs (Intel Xeon).", "r²SCAN relaxation (4 atoms, 1,760 k-points, 5 steps): 22 s on 16 vCPUs (Intel Xeon).", "r²SCAN single point with band energies (4 atoms, 420 k-points, bands at 304 k-points): 31 s on 4 vCPUs (Intel Xeon).", "Together these used 23 vCPU-minutes."]}}